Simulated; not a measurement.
{"formula": "TlAgMgF6", "space_group": "P4_2nm", "property": "relaxed structure and formation energy", "method": {"name": "r²SCAN", "program": "our DFT code", "known_error": "On oxides and halides in our tests, it missed measured formation enthalpies by 0.07 eV per atom and volumes by 1% on average. Its competing phases and elements may have used any of our builds. Put on one zero, their energies agreed within 0.13 meV per atom in nine of ten, but about one magnetic run in fifty ended in another state."}, "notes": ["A learned potential took the relaxation's first steps, and DFT finished it. No distortion of lower symmetry was looked for, except any that an order of spins or orbitals brings, so the crystal may be unstable against one.", "The values with spin–orbit coupling rest on a further run, with no atom moved. All the others leave it out. In our tests on six compounds, our DFT code and VASP differed by 0.01 eV per atom on average in the coupling's effect on the formation energy.", "The hull is built from a list of measured and predicted phases of these elements, in the same method. Most of those were relaxed by a learned potential and then loosely by DFT, which in a few left the potential's cell as it was.", "In our tests the cohesive energies of 22 transition metals missed by 0.4 eV per atom on average, and a compound carries its elements' errors in proportion.", "Without spin–orbit coupling, which lowers free atoms of Tl, Pb, Bi and Po, the cohesive energy is too high.", "A label such as F1 counts that element's sites, in the structure's order.", "The formation energy is relative to hcp Tl, fcc Ag, hcp Mg and F₂ molecules.", "Our list of phases has no other structure of this formula, so none was compared.", "r²SCAN puts Cu's and Ag's filled d levels too high, so such a compound's gap is typically 1 to 2 eV too narrow, and can close."], "structure": {"cell": {"a": 5.084, "c": 10.063}, "sites": [["Tl", "2a", 0, 0, 0], ["Ag", "2a", 0, 0, 0.3299], ["Mg", "2a", 0, 0, 0.663], ["F", "4c", 0.1748, 0.1748, 0.8204], ["F", "4c", 0.2004, 0.2004, 0.5248], ["F", "4c", 0.2243, 0.2243, 0.1464]], "relaxed_in": "r²SCAN", "before_relaxation": {"source": "a calculated one from the Alexandria database", "space_group": "P4_2nm", "cell": {"a": 5.157, "c": 10.258}, "sites": [["Tl", "2a", 0, 0, 0], ["Ag", "2a", 0, 0, 0.3299], ["Mg", "2a", 0, 0, 0.6629], ["F", "4c", 0.1749, 0.1749, 0.8206], ["F", "4c", 0.2001, 0.2001, 0.5246], ["F", "4c", 0.2239, 0.2239, 0.1464]]}}, "values": {"formation_energy_eV_per_atom": -2.395, "energy_above_hull_meV_per_atom": 47, "cohesive_energy_eV_per_atom": 3.72, "band_gap_eV": 0.79, "gap_is_direct": false, "least_direct_gap_eV": 0.99, "density_g_per_cm3": 5.75, "volume_Å3_per_atom": 14.45, "magnetic_order": "none", "formation_energy_with_spin_orbit_eV_per_atom": -2.379, "band_gap_with_spin_orbit_eV": 0.75, "least_direct_gap_with_spin_orbit_eV": 0.93, "dimensions_of_bonding": 3, "is_polar": true, "nearest_neighbours_Å": {"Mg–F": 1.99, "Tl–F": 2.17, "Ag–F": 2.34}, "neighbours": {"Tl": "6 F (2 at 2.17, 2 at 2.18 and 2 at 2.20 Å) [TlF₆ octahedron, angles 70 to 98°]", "Ag": "6 F (2 at 2.34, 2 at 2.43 and 2 at 2.45 Å) [AgF₆ octahedron, angles 73 to 103°]", "Mg": "6 F (2 at 1.99, 2 at 2.00 and 2 at 2.02 Å) [MgF₆ octahedron, angles 77 to 96°]", "F1": "1 Mg at 2.02 Å, 1 Tl at 2.20 Å and 1 Ag at 2.34 Å", "F2": "1 Mg at 2.00 Å, 1 Tl at 2.17 Å and 1 Ag at 2.43 Å", "F3": "1 Mg at 1.99 Å, 1 Tl at 2.18 Å and 1 Ag at 2.45 Å"}, "shortest_distances_of_other_pairs_Å": {"Tl–Ag": 3.32, "Ag–Mg": 3.35, "Tl–Mg": 3.39}, "lowest_mixture_of_other_formulas": [{"formula": "TlAg2F5", "space_group": "Pnma", "share_of_atoms": 0.444, "formation_energy_eV_per_atom": -1.617, "structure_is_from": "Alexandria"}, {"formula": "MgF2", "space_group": "P4_2/mnm", "share_of_atoms": 0.333, "formation_energy_eV_per_atom": -3.835, "structure_is_from": "the Materials Project"}, {"formula": "TlF3", "space_group": "Pnma", "share_of_atoms": 0.222, "formation_energy_eV_per_atom": -2.006, "structure_is_from": "the Materials Project"}], "energy_above_that_mixture_meV_per_atom": 47}, "notes_on_the_results": {"notes": ["Through its 6 F, Tl shares edges with 1 Ag and 1 Mg, and corners with 4 Ag and 4 Mg. Through its 6 F, Ag shares edges with 1 Tl and 1 Mg, and corners with 4 Tl and 4 Mg. Through its 6 F, Mg shares edges with 1 Tl and 1 Ag, and corners with 4 Tl and 4 Ag.", "No moments survive from a start with parallel spins.", "The band gap is indirect, from R to Γ. The least direct gap lies at Γ."]}, "run_times": {"relaxation_and_ground_state": ["The learned potential PET-MAD, first guess at the structure, which DFT may not use (18 atoms): 8 s on 4 vCPUs (AMD EPYC).", "Our DFT code, r²SCAN single point, 3 runs (18 atoms): from 12 s (75 k-points) to 24 s (75 k-points, spin-polarised) on 4 vCPUs (Intel Xeon), summing to 59 s.", "Our DFT code, r²SCAN relaxation (18 atoms, 64 k-points, 5 steps): 27 s on 4 vCPUs (Intel Xeon).", "Our DFT code, r²SCAN single point with band energies (18 atoms, 100 k-points, bands at 70 k-points): 28 s on 16 vCPUs (Intel Xeon).", "Our DFT code, r²SCAN single point with band energies (18 atoms, 100 k-points, bands at 22 k-points): 30 s on 4 vCPUs (Intel Xeon).", "Our DFT code, r²SCAN+SOC single point with band energies (18 atoms, 75 k-points, bands at 13 k-points): 31 s on 16 vCPUs (Intel Xeon).", "Together these used 24 vCPU-minutes."]}}